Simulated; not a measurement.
{"formula": "MgAl2O4", "space_group": "Pnma", "property": "large polarons", "method": {"name": "r²SCAN, by Fröhlich's model and Feynman's solution of it, from the band masses, the Born charges and the vibrations at Γ", "program": "dft", "known_error": "In our tests on six simple semiconductors and halides, the electrons' coupling lay within 20% of the value that follows from measurements in five (listed by Devreese, arXiv:cond-mat/0004497) and was half of it in CuCl (whose measured phonon we took from memory), and holes, edges of d or f bands and compounds of Pb, Bi or Po weren't tested."}, "notes": ["Masses are in electron masses, at the polar phonons' energy from each band edge, and α is the Fröhlich coupling. The model leaves out short-range forces, which can trap a carrier whatever its α.", "The remaining notes are on the crystal's structure and ground state.", "The measured crystal that matches it was made under high pressure, and may be only metastable at normal pressure.", "A real form can lie above another if it is made at high pressure or temperature. DFT can also misrank two forms, as r²SCAN puts rutile above anatase, and hcp Co above bcc.", "The gap in r²SCAN is typically 20 to 30% too narrow, by our tests."], "values": {"electron_frohlich_coupling": 2.05, "electron_polaron_binding_meV": 184, "electron_polaron_mass_m_e": 0.6, "hole_frohlich_coupling": null, "hole_polaron_binding_meV": null, "hole_polaron_mass_m_e": null, "mean_longitudinal_polar_phonon_meV": 87}, "structure": {"cell": {"a": 8.661, "b": 2.784, "c": 9.932}, "sites": [["Mg", "4c", 0.2451, 0.25, 0.1524], ["Al", "4c", 0.0585, 0.25, 0.3834], ["Al", "4c", 0.0868, 0.25, 0.8967], ["O", "4c", 0.0883, 0.25, 0.5706], ["O", "4c", 0.2992, 0.25, 0.8315], ["O", "4c", 0.3799, 0.25, 0.5292], ["O", "4c", 0.4638, 0.25, 0.2838]], "relaxed_in": "r²SCAN", "starting_structure": "a measured one from the Crystallography Open Database"}, "ground_state": {"method": "r²SCAN", "program": "dft", "energy_above_hull_meV_per_atom": 90, "magnetic_order": "none"}, "notes_on_the_results": {"notes": ["ε∞ is 3.09 and ε₀ is 14.9, and 1/ε∞ − 1/ε₀, as a mean over directions, is 0.255. The longitudinal polar modes that screen most lie between 45 and 110 meV.", "Electrons, at Γ: the conductivity mass is 0.40, and α uses ⟨√m⟩² = 0.39. Summed over the polar modes, α is 2.05, and with a mean phonon of 87 meV the length √(ħ/2mω) is 10.5 Å. The polaron is bound by 184 meV, and its mass is 0.60.", "Holes, at Γ: the conductivity mass is 5.2, and α uses ⟨√m⟩² = 4.5. Summed over the polar modes, α is 6.80, and with a mean phonon of 88 meV the length √(ħ/2mω) is 3.1 Å. The polaron is bound by 690 meV, and its mass is 90. With the band's anisotropy, the coupling adds to the polaron's mass, to first order, as α = 8.12 would in a round band. By direction and band, the masses run from about 2.2 to 15 or more, so one mass stands for them only roughly. The polaron's binding and mass are unsure, since so strongly coupled a carrier may well trap itself and hop, which a large polaron's model doesn't describe. The conductivity mass and the polaron's mass are unsure, since they depend on how the band is interpolated and averaged between the calculated directions. None of these numbers for the holes counts as a value, since in r²SCAN another valley, or a flat stretch of the band, lies within 0.05 eV of their edge, and the model leaves that out.", "Each band within 0.12 eV of an edge is calculated out to 0.4 Å⁻¹ from it, and interpolated smoothly between the calculated directions. The conductivity mass is from the carriers' mean squared speed in those bands, by Boltzmann's weights. Their kT is set to two fifths of the phonons' energy, so that a parabolic band's current would be carried at that energy.", "For the coupling and the range of masses, a band is taken as a parabola in each direction, which understates α and the polaron's mass where it flattens further out. Where it doesn't reach the phonons' energy, the parabola is fitted where it comes nearest to that, and is rough. In the coupling, a split-off band counts by its Boltzmann factor at 300 K, or is left out if it's over 0.04 eV away and flat in some direction. A polaron's mass is the conductivity mass times the factor that Feynman's whole solution gives for the ellipsoid that best fits its band.", "The remaining notes are on the crystal's structure and ground state.", "The crystal lies 90 meV per atom above another structure of this formula, a measured one (COD 9005807) in space group Fd-3m."]}, "run_times": {"this_property": ["r²SCAN DFPT Γ-point phonons, permittivity and Born charges with their ground state (28 atoms, 40 k-points, 160-point k-mesh for the field's response in a reduced basis): 24 min on 4 vCPUs (Intel Xeon Platinum 8488C).", "r²SCAN single point with band energies (28 atoms, 40 k-points, bands at 56 k-points): 12 s on 16 vCPUs (AMD EPYC).", "Together these used 98 vCPU-minutes."]}}